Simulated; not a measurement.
{"formula": "K2RaU2O7", "space_group": "I4/mmm", "property": "band gap", "method": {"name": "HSE06, without phonons or spin–orbit coupling", "program": "dft", "known_error": "We have no test on such magnets, and in our tests on four magnetic dioxides of actinides HSE06 missed the measured gap by 0.3 eV on average."}, "notes": ["Whether the gap is direct is judged in the zone of the magnetic cell, which is twice as large as the crystal's primitive cell and folds its bands.", "Spin–orbit coupling, which is left out, splits a partly filled f shell, and may change this gap markedly.", "The remaining notes are on the crystal's structure and ground state.", "Nearly all the compounds of Ra from which the hull is built are copies of like elements' compounds, so a missing competing phase is likelier than usual.", "The ground state's moments on uranium are the spins alone, without the orbital moments that spin–orbit coupling brings. The real moments on uranium, and their order, may be quite different, or they may vanish.", "r²SCAN+U can choose the wrong magnetic order, or give one to a crystal that really has none."], "structure": {"cell": {"a": 4.393, "c": 22.238}, "sites": [["K", "4e", 0, 0, 0.1929], ["Ra", "2a", 0, 0, 0], ["U", "4e", 0, 0, 0.3998], ["O", "2b", 0, 0, 0.5], ["O", "4e", 0, 0, 0.3113], ["O", "8g", 0, 0.5, 0.0922]], "relaxed_in": "r²SCAN+U (U = 1 eV on uranium)", "starting_structure": "a guess, made by putting other elements into another crystal's structure, with its cell estimated from like compounds, by learned potentials and a fit to DFT's volumes"}, "values": {"band_gap_eV": 3.76, "gap_type": "indirect", "least_direct_gap_eV": 3.79, "band_gap_with_spin_orbit_eV": null, "sizes_of_the_largest_moments_within_atomic_spheres_μB": {"U": 0.82}}, "ground_state": {"method": "r²SCAN+U", "program": "dft", "energy_above_hull_meV_per_atom": 0, "band_gap_eV": 2.45, "band_gap_with_spin_orbit_eV": 2.01, "magnetic_order": "antiferromagnetic"}, "notes_on_the_results": {"notes": ["HSE06 with spin–orbit coupling isn't set up here for magnets. The change that the coupling makes in r²SCAN+U would leave a gap of 3.33 eV, but what it does to this partly filled shell there needn't hold in HSE06."]}, "run_times": {"this_property": ["HSE06 single point with band energies, 2 runs (24 atoms, 15 k-points, bands at 2 k-points, spin-polarised): 3.9 to 4.8 min each on 32 vCPUs (Intel Xeon).", "PBEsol+U single point, 2 runs (24 atoms, 9 k-points, spin-polarised): 34 s each on 4 vCPUs (Intel Xeon).", "PBEsol+U search for the lowest filling of the orbitals (24 atoms, 9 k-points, spin-polarised, light settings): 29 s on 4 vCPUs (Intel Xeon).", "Together these used 4.8 vCPU-hours."]}}